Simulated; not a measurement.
{"formula": "AuGeSe3", "space_group": "C2/m", "property": "Bader charges", "method": {"name": "r²SCAN+rVV10, with Bader's analysis of the density", "program": "our DFT code", "known_error": "In our tests on over 100 crystals, our DFT code's and VASP's mean charges of an element differed by 0.01 e in the median, and by about 0.3 e at most, in perchlorates, where our DFT code's match a calculation with all the electrons."}, "notes": ["Sites are numbered by element in the order of the structure's list, and are given only where an element's atoms differ by 0.05 e or more.", "A Bader charge is not an oxidation state: in a salt it's usually smaller, and in an alloy it also counts how the atoms share the space.", "Our own script averages the atoms' charges, and gives any maximum of the density on a bond between two like atoms of a non-metal or metalloid to those atoms.", "Electrons between the atoms, as in an electride, count as an atom's unless the density has a maximum there.", "The values leave out spin–orbit coupling."], "values": {"mean_charges_e": {"Au": 0.15, "Ge": 0.94, "Se": -0.36}, "charges_of_unlike_sites_e": {"Se1": -0.5, "Se2": -0.33, "Se3": -0.27}, "mean_basin_volumes_Å3": {"Au": 22.6, "Ge": 16.3, "Se": 29.1}}, "structure": {"cell": {"a": 13.63, "b": 3.761, "c": 9.907, "beta": 96.22}, "sites": [["Au", "4i", 0.1151, 0, 0.4062], ["Ge", "4i", 0.425, 0, 0.2063], ["Se", "4i", 0.1356, 0, 0.93], ["Se", "4i", 0.3549, 0, 0.4193], ["Se", "4i", 0.3989, 0, 0.7682]], "relaxed_in": "r²SCAN+rVV10", "starting_structure": "a calculated one from the Alexandria database"}, "ground_state": {"method": "r²SCAN+rVV10", "program": "our DFT code", "energy_above_hull_meV_per_atom": 80, "magnetic_order": "none"}, "run_times": {"this_property": ["Our DFT code, r²SCAN+rVV10 single point with Bader charges (10 atoms, 400 k-points): 24 s on 16 vCPUs (AMD EPYC)."]}}